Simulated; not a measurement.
{"formula": "CaCrTi(PO4)3", "space_group": "R3c", "property": "altermagnetism and spin splitting", "method": {"name": "r²SCAN+U (U = 1 eV on Cr and 1.4 eV on Ti)", "program": "dft", "known_error": "Its classing of a given order agreed with a second analysis for all 137 antiferromagnets in our tests, and r²SCAN overstated the largest splitting by 40% in the one metal that we set against photoemission (Yang et al., arXiv:2405.12575)."}, "notes": ["In the calculated order, spins are opposed in all of the Cr–Cr pairs at 6.11 Å and in none at 8.53 Å. The real crystal's pattern can be another.", "A mean splitting is over a k-mesh with points where symmetry allows no splitting, which in our tests made it typically 5% too low, and can hide most of a small one.", "The remaining notes are on the crystal's structure and ground state.", "In our tests on oxides, the gap in r²SCAN with a U missed measured ones by 0.5 eV on average, and was about as often too wide as too narrow.", "r²SCAN+U can choose the wrong magnetic order, or give one to a crystal that really has none."], "structure": {"cell": {"a": 8.529, "c": 21.72}, "sites": [["Ca", "6a", 0, 0, 0.0003], ["Cr", "6a", 0, 0, 0.1437], ["Ti", "6a", 0, 0, 0.352], ["P", "18b", 0.0007, 0.2894, 0.2477], ["O", "18b", 0.017, 0.2014, 0.1898], ["O", "18b", 0.0289, 0.1894, 0.9145], ["O", "18b", 0.1523, 0.4719, 0.9733], ["O", "18b", 0.166, 0.4801, 0.2501]], "relaxed_in": "r²SCAN+U (U = 1 eV on Cr and 1.4 eV on Ti)", "starting_structure": "a calculated one from the Materials Project"}, "values": {"is_altermagnet": true, "largest_spin_moment_within_a_sphere_μB": 2.39, "wave_type": "g", "mean_splitting_in_the_top_1_eV_of_filled_states_eV": 0.002, "mean_splitting_in_the_bottom_1_eV_of_empty_states_eV": 0.001, "largest_splitting_in_those_filled_states_eV": 0.026, "is_clearly_below_other_sorts_of_order": true, "best_other_order_less_best_altermagnet_meV_per_magnetic_atom": 0.5}, "ground_state": {"method": "r²SCAN+U", "program": "dft", "energy_above_hull_meV_per_atom": 0, "magnetic_order": "antiferromagnetic"}, "notes_on_the_results": {"notes": ["It is an altermagnet, of g-wave type. No translation or inversion takes one spin's atoms to the other's, but a glide reflection does. So the two spins' bands are split, with a sign that changes across four surfaces through Γ. Of the orders that were searched, the best that isn't an altermagnet lies 0.5 meV per Cr higher. That compares the best order of each sort on the structure and k-points of the search's rougher runs, and so leaves out what each gains by relaxing. An order that alternates from cell to cell is no altermagnet. For each of the 3 distinct ways to double the cell, the one that is most like this order was also run, with no atom moved from this order's own relaxed structure. The lowest of those, which alternates across the (012) planes, lies 0.5 meV per Cr higher. The energy that is given for the best other order counts the lowest of the doubled cells too.", "The splittings leave out spin–orbit coupling, and are between each band and the same band of the other spin at its k-point. The largest splitting found in the top 1 eV of the filled states is 0.026 eV, between −0.94 and −0.91 eV from the valence top, at a point near k = (0.2, 0.4, 0.4). Bands are paired in order of energy, which understates a splitting where they cross. Here k is in the reciprocal axes of the conventional cell."]}, "run_times": {"this_property": ["r²SCAN+U single point, 4 runs (spin-polarised): from 32 s (36 atoms, 4×4×4 k-mesh) to 2.2 min (72 atoms, 32 k-points) on 16 vCPUs (AMD EPYC), summing to 5.6 min."]}}